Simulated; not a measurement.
{"formula": "Sc3Co2RuSn3", "space_group": "P-62m", "property": "orbital make-up of the electronic states", "method": {"name": "r²SCAN, with Löwdin's projections of the states", "program": "our DFT code", "known_error": "In our tests on 61 crystals, our DFT code and VASP agreed within 0.05 eV on a centre and 1 point on a share nine times in ten, but another choice of orbitals often changes a share by 10 to 60% of itself, and typically moves a centre by 0.1 eV, or by 0.3 for an early metal's d and 0.7 for a metal's p."}, "notes": ["Our DFT code projects the states on free atoms' orbitals, made orthogonal by Löwdin's method, and our own script averages over energy, so counts and shares are approximate.", "A shell's centre is the mean energy of the middle 80% of its filled states, over all its element's atoms, and its marks are the means around their 10% and 90% points. Its count includes its share of the bonds, so a formally empty shell has one too.", "Energies are from the Fermi level, and states are counted down to −12 eV, or −17 for Sc 3d, Sn 5s and Sn 5p. A shell may have gaps between its marks, so its centre is a mean and needn't be a level. Weight in a distant band can pull a mark far out, and the centre too.", "Densities of states are of both spins, and are converged to about 5%, except beside narrow peaks and in dips. Those at the Fermi level are averaged over about 0.1 eV, so beside a steep edge they take in its tail.", "The rest of the states lies in shells that aren't named, such as most elements' outer s, or in no orbital, as between the atoms. Most metals' empty p shells aren't projected on, so their neighbours' counts and shares take in part of that weight.", "The d shell of Sc is wide enough to take in part of the neighbours' states, so its weight in the filled states and at the Fermi level can be too high.", "These states are calculated without spin–orbit coupling, which would split Sn 5p.", "The remaining notes are on the crystal's structure and ground state.", "r²SCAN puts the magnetic metals Cr, Fe and Co too low in energy beside many of their compounds, so one that has been made can seem unstable, most of all where that element is among its competing phases.", "r²SCAN can give a metal moments that are too large, or that the real one lacks, and can choose the wrong order."], "caution": "The crystal's structure or ground state is in some doubt; see the notes after the results.", "values": {"filled_shells": {"Sc 3d": {"electrons_per_atom": 1.9, "centre_eV": -1.78, "lower_mark_eV": -5.2, "upper_mark_eV": -0.3}, "Co 3d": {"electrons_per_atom": 7.9, "centre_eV": -1.59, "lower_mark_eV": -2.8, "upper_mark_eV": -0.5}, "Ru 4d": {"electrons_per_atom": 7.6, "centre_eV": -2.17, "lower_mark_eV": -4.4, "upper_mark_eV": -0.8}, "Sn 5s": {"electrons_per_atom": 1.4, "centre_eV": -7.98, "lower_mark_eV": -9.4, "upper_mark_eV": -4.3}, "Sn 5p": {"electrons_per_atom": 3.0, "centre_eV": -3.04, "lower_mark_eV": -5.5, "upper_mark_eV": -0.7}}, "states_at_the_fermi_level_per_eV_per_atom": 0.57, "mean_states_per_eV_per_atom_in_ranges_from_the_fermi_level": {"−1.5 to 0 eV": 1.13, "−0.3 to 0 eV": 0.81, "0 to 0.3 eV": 0.51, "0 to 1.5 eV": 0.4}, "shares_at_the_fermi_level_percent": {"Co 3d": 30, "Sc 3d": 30, "Sn 5p": 17, "Ru 4d": 13, "Sn 5s": 1, "the rest": 9}, "states_at_the_fermi_level_per_eV_per_atom_of_its_element": {"Sc 3d": 0.51, "Co 3d": 0.77, "Ru 4d": 0.65, "Sn 5s": 0.012, "Sn 5p": 0.3}}, "structure": {"cell": {"a": 7.46, "c": 3.364}, "sites": [["Sc", "3f", 0.3867, 0, 0], ["Co", "2d", "1/3", "2/3", 0.5], ["Ru", "1a", 0, 0, 0], ["Sn", "3g", 0.7127, 0, 0.5]], "relaxed_in": "r²SCAN", "starting_structure": "a calculated one from the Alexandria database"}, "ground_state": {"method": "r²SCAN", "program": "our DFT code", "energy_above_hull_meV_per_atom": 63, "magnetic_order": "antiferromagnetic"}, "notes_on_the_results": {"notes": ["Within 1.5 eV of the Fermi level the density of states, per eV and atom and averaged over about 0.1 eV, is highest (1.59) at −1.25 eV. It stays above half of that from −2.98 to −0.53 eV, which reaches beyond those 1.5 eV. Within 1.5 eV of the Fermi level it is lowest (0.25) at +0.60 eV.", "The remaining notes are on the crystal's structure and ground state.", "In its magnetic order, a distortion shifts atoms by up to 0.02 Å, which is averaged out in the structure that is given."]}, "run_times": {"this_property": ["Our DFT code, r²SCAN single point with density of states (18 atoms, 165 k-points, 900-point k-mesh for the density of states, spin-polarised): 5.2 min on 16 vCPUs (AMD EPYC)."]}}